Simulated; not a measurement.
{"fragment": "CH3CNCH3", "formula": "C3H6N", "face": "NiSi(010)", "about": "Part of a network of reactions for the thermal atomic layer deposition of NiSi on itself. The slab was cut from the crystal at rev-vdW-DF2's lattice (a = 5.156, b = 3.364, c = 5.600 Å), and is 6.7 Å thick, with its lowest 40% of atoms held and Ni and Si outermost. In rev-vdW-DF2 its surface energy is 16% above that of the lowest face that was tried, (111), at chemical potentials midway between those of the film's equilibria with its two neighbouring solids. In rev-vdW-DF2's tests of this slab with Cl, CO and an adatom, a finer k-mesh than the energies' moved an energy of adsorption by up to 0.01 eV (0.9%), a wider cell (where the site was the same) by 0.05 eV (3.9%), and more held layers by 0.03 eV (2.3%), where the percentages are of those energies' mean size. Large adsorbates in the wide cell also shift the top atoms sideways, by up to 0.5 Å, which those tests don't cover. ", "method": "Plane-wave PAW DFT. rev-vdW-DF2 made the structures and vibrations, from starts that learned potentials proposed, and r²SCAN+rVV10, optB88-vdW and RPBE are single points on those structures. optB88-vdW is close kin to rev-vdW-DF2, so their agreement shows little, and RPBE has no dispersion, so it binds large fragments too weakly. A star marks what is adsorbed. Each fragment is alone in its cell on a clean face, where a film that grows is crowded and rough. Energies are electronic, with no zero-point energy unless they say so. The slab is Ni40Si40, with its lowest 32 atoms held, in a cell of 1.16 nm² by 22.5 Å, with a dipole correction. Its k-mesh is 2×2 shifted for structures and 3×3 shifted for energies, which are extrapolated from a Gaussian smearing of 0.2 eV. Each energy had a search for lower electronic states. rev-vdW-DF2's also tested for a magnet, and the other methods have spin only where it found one. Free molecules and solids were relaxed in rev-vdW-DF2 too, in cells and meshes of their own, and each method has one cutoff for them and the slab. Atoms count as bonded within 1.22 times the sum of their covalent radii plus 0.1 Å, and hollows of different stacking aren't told apart. Wavenumbers are with the slab held still, so by the reduced mass the stretch of a bond to one of its atoms is too low, by up to about half where that atom is much the lighter.", "search": "The learned potential PET-MAD relaxed 112 starts, which were made by docking it at random sites. It then tried 64 changes to the lowest. Another learned potential relaxed 144 more starts. DFT relaxed 3 of the proposed structures.", "known_errors": ["Against 9 binding energies of H, O and small molecules on Ru, Rh and Ir, derived from measurements, the mean absolute error was 0.33 eV (29% of the mean size) in rev-vdW-DF2, 0.49 (43%) in r²SCAN+rVV10, 0.33 (29%) in optB88-vdW and 0.29 (25%) in RPBE. In rev-vdW-DF2, all of them were too strong. RPBE's error is mostly that of NH₃ and two alkanes, which it binds too weakly or not at all. In rev-vdW-DF2, 7 differences between them of over 0.2 eV (0.61 on average) were 25% off, and 100% had the right sign. So rev-vdW-DF2 missed our pass mark (0.2 eV and 25%, with differences under 50% off and 85% right in sign). Trends between faces are barely tested. No measured case had a halogen, a precursor or a large ligand, or was on Mo or a compound.", "A random 75 early fragments were searched again, about three times as hard and from another seed. In rev-vdW-DF2 that found a state over 0.1 eV lower (3% of a mean formation energy) in 6 of them, by at most 0.8 eV. The larger ones among them had had about 50 to 65 starts on PET-MAD, where later ones have 112."], "formation_energy_eV": {"reaction": "3 CH4(g) + NH3(g) → CH3CNCH3* + 4.5 H2(g)", "rev-vdW-DF2": 1.69, "r²SCAN+rVV10": 1.87, "optB88-vdW": 1.61, "RPBE": 3.0, "range": "1.39 eV, 68% of their mean size (0.26 eV without RPBE)", "signs": "agree"}, "in_rev-vdW-DF2": {"bonded": "C to 1 Si; N to 1 Si", "bonds_to_the_slab_Å": {"C5–Si(s)": [1.91], "N6–Si(s)": [1.86]}, "own_bonds_Å": {"C1–C5": 1.5, "C5–N6": 1.32, "N6–C7": 1.47}, "bader_charge_e": -0.93, "bader_charges_e": {"C1": 0.01, "C5": -0.05, "N6": -1.4, "C7": 0.3}, "work_function_eV": {"clean": 5.01, "with_it": 4.04}, "largest_move_of_a_slab_atom_Å": 0.18, "poses_and_their_eV_above_it_on_the_structures_mesh": [["C to 1 Si; N to 1 Si", 0.0], ["C to 1 Si; N to 1 Si", 0.03]], "structure_Å": "C1 0.00 0.00 2.94; H2 -0.80 0.25 3.66; H3 0.63 0.89 2.80; H4 0.61 -0.80 3.40; C5 -0.59 -0.44 1.64; N6 -1.36 -1.51 1.59; C7 -1.56 -2.38 2.76; H8 -2.31 -3.15 2.50; H9 -0.62 -2.87 3.03; H10 -1.93 -1.80 3.61; Si(s) -0.09 0.45 0.03; Si(s) -2.18 -1.96 -0.03"}, "run_times": ["a search for a fragment's poses with the learned potential PET-MAD (90 atoms): 816 s on 16 vCPUs (Intel Xeon).", "relaxations with a learned potential, and not DFT (90 atoms): 21 s on one shared H100.", "rev-vdW-DF2 relaxation of a slab, 4 runs (80 to 90 atoms): 40 to 179 s each on 16 vCPUs (AMD EPYC, Intel Xeon).", "rev-vdW-DF2 single point on a slab, with a search for lower electronic states, 3 runs (80 to 90 atoms): 25 to 803 s each on 16 vCPUs (AMD EPYC, Intel Xeon).", "r²SCAN+rVV10 single point on a slab, with a search for lower electronic states, 2 runs (80 to 90 atoms): 243 to 276 s each on 16 vCPUs (Intel Xeon).", "optB88-vdW single point on a slab, with a search for lower electronic states, 2 runs (80 to 90 atoms): 46 to 48 s each on 16 vCPUs (AMD EPYC, Intel Xeon).", "RPBE single point on a slab, with a search for lower electronic states, 2 runs (80 to 90 atoms): 28 to 43 s each on 16 vCPUs (AMD EPYC).", "rev-vdW-DF2 force constants of an adsorbate by finite differences in the DFT code, 2 runs (90 atoms): 404 to 576 s each on 16 vCPUs (AMD EPYC, Intel Xeon)."]}